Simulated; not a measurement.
{"formula": "CaMg2Ag2Sn2", "space_group": "R-3m", "property": "plasma frequency and Fermi velocity", "method": {"name": "r²SCAN", "program": "The DFT code and BoltzTraP2 26.3.1", "known_error": "In our tests on 28 metals, its plasma frequencies missed the measured ones by 13% in the median and were mostly too high, most of all in the magnets Fe and FeSn, at 1.7 and 2.6 times the measured."}, "notes": ["BoltzTraP2 interpolated the bands from 144 irreducible k-points. The sums over the Fermi surface are at 300 K, without spin–orbit coupling. The plasma frequency is Drude's, unscreened. All electrons are taken to have one mean free path λ, which isn't calculated. Correlations that make electrons heavier are left out."], "structure": {"cell": {"a": 4.696, "c": 25.384}, "sites": [["Ca", "3a", 0, 0, 0], ["Mg", "6c", 0, 0, 0.1373], ["Ag", "6c", 0, 0, 0.4379], ["Sn", "6c", 0, 0, 0.2572]], "relaxed_in": "r²SCAN", "starting_structure": "a calculated one from the Alexandria database"}, "values": {"plasma_frequency_eV": 4.02, "rms_fermi_velocity_1e5_m_per_s": 8.02, "resistivity_times_mean_free_path_1e-16_ohm_m2": 25.1, "lowest_plasma_frequency_eV": 3.64, "highest_plasma_frequency_eV": 4.2, "resistivity_times_mean_free_path_along_best_axis_1e-16_ohm_m2": 22.6, "resistivity_times_mean_free_path_along_worst_axis_1e-16_ohm_m2": 32.3}, "ground_state": {"method": "r²SCAN", "program": "dft", "energy_above_hull_meV_per_atom": 15, "magnetic_order": "none"}, "notes_on_the_results": {"notes": ["The plasma frequency is 4.20 eV in the ab plane and 3.64 along c, with a root mean square of 4.02. On their own k-mesh, these sums have 0.22 states per eV and atom at the Fermi level.", "The resistivity times λ is 22.6 × 10⁻¹⁶ Ω m² in the ab plane and 32.3 along c, with a harmonic mean of 25.1."]}, "run_times": {"this_property": ["r²SCAN single point with band energies, 2 runs (7 atoms, 338 k-points): 14 s (bands at 58 k-points) and 19 s (bands at 144 k-points) on 4 vCPUs (AMD EPYC).", "r²SCAN single point with band energies (7 atoms, 338 k-points, bands at 320 k-points): 11 s on 16 vCPUs (AMD EPYC).", "BoltzTraP2, band interpolation and Boltzmann transport, 2 runs (7 atoms, 6 bands): 8 s (58 irreducible k-points) and 8 s (144 irreducible k-points) on 4 vCPUs (AMD EPYC).", "Together these used 6.2 vCPU-minutes."]}}